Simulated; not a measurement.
{"formula": "Tl5Te2Br", "space_group": "I4/mcm", "property": "phonon spectrum", "method": {"name": "harmonic phonons by finite displacements in r²SCAN+rVV10", "program": "Our DFT code for the forces and phonopy 4.13 for the interpolation, with our own scripts for the force constants and sums", "known_error": "In our tests of r²SCAN, 11 of 136 crystals with a measured structure had an imaginary mode, and in 7 crystals whose lowest mode was at 20i to 73i cm⁻¹, VASP's lay within 9 cm⁻¹ of it."}, "notes": ["The force constants are from frozen waves at 4 distinct wavevectors, on a superlattice that is at least 18 Å across. The softest waves were calculated again with more k-points.", "The band gap in r²SCAN+rVV10 is too small for Born charges, so the LO–TO splitting is left out near Γ, and the top of each band of modes may be too low. So may the highest frequency, and any gap between the bands may be too wide or not be real.", "The zone's boundary is listed only where a wave doubles the cell.", "The dispersion's lines are in the reciprocal axes of the conventional cell, and run from Γ up to the wave that doubles the primitive cell. A point with * is interpolated, which is least sure for the lowest branches, and can make a real mode imaginary. Without the LO–TO splitting, its longitudinal modes may be too low at ζ = 0, and any interpolated point is less sure.", "A negative frequency is an imaginary one.", "Wavevectors q are in the reciprocal axes of the conventional cell.", "The vibrations are calculated without spin–orbit coupling, which can shift them with such heavy atoms.", "The remaining notes are on the crystal's structure and ground state.", "The ground state's two gaps alone don't show whether spin–orbit coupling has inverted the bands.", "With spin–orbit coupling a gap in r²SCAN+rVV10 is usually too narrow, unless the bands are inverted, so it needn't be nearer the real one than the gap without."], "caution": "Some of these results are doubtful; see the notes after them.", "values": {"has_imaginary_modes": true, "most_imaginary_frequency_cm-1": -8, "most_imaginary_at": "q = (0, 0, 1)", "highest_frequency_cm-1": 116, "optical_frequencies_at_gamma_cm-1": [21, 22, 22, 24, 25, 25, 28, 28, 35, 35, 41, 42, 42, 42, 42, 43, 43, 46, 46, 46, 48, 49, 49, 57, 57, 57, 61, 61, 62, 62, 72, 72, 72, 73, 77, 77, 80, 81, 82, 82, 87, 87, 102, 103, 107], "frequencies_at_zone_boundary_cm-1": {"q = (0, 0, 1)": [-8, 20, 20, 26, 26, 27, 28, 32, 32, 33, 34, 34, 34, 34, 35, 36, 36, 43, 43, 44, 45, 46, 47, 47, 48, 48, 50, 54, 54, 59, 59, 62, 63, 64, 78, 78, 78, 80, 80, 80, 80, 84, 90, 90, 95, 105, 106, 114], "q = (1/2, 1/2, 0)": [9, 19, 21, 22, 22, 26, 27, 27, 28, 32, 32, 34, 35, 35, 37, 38, 42, 43, 44, 46, 46, 46, 47, 48, 48, 50, 51, 52, 57, 57, 58, 60, 64, 68, 72, 73, 78, 78, 81, 82, 83, 85, 87, 93, 95, 101, 105, 116], "q = (1/2, 0, 1/2)": [20, 20, 24, 24, 24, 24, 26, 26, 31, 31, 34, 34, 38, 38, 40, 40, 44, 44, 45, 45, 46, 46, 47, 47, 49, 49, 50, 50, 52, 52, 60, 60, 62, 62, 77, 77, 80, 80, 81, 81, 84, 84, 93, 93, 100, 100, 107, 107]}, "dispersion_cm-1": {"(ζ, 0, 0)": {"ζ = 0": [0, 0, 0, 21, 22, 22, 24, 25, 25, 28, 28, 35, 35, 41, 42, 42, 42, 42, 43, 43, 46, 46, 46, 48, 49, 49, 57, 57, 57, 61, 61, 62, 62, 72, 73, 73, 73, 77, 77, 80, 81, 82, 82, 87, 87, 102, 103, 107], "ζ = 1/2*": [13, 19, 20, 20, 22, 24, 27, 28, 30, 30, 34, 35, 36, 37, 38, 39, 40, 42, 45, 46, 46, 46, 48, 49, 49, 49, 51, 53, 54, 57, 58, 60, 61, 63, 76, 79, 80, 80, 82, 82, 83, 86, 86, 96, 96, 104, 107, 108], "ζ = 1": [-8, 20, 20, 26, 26, 27, 28, 32, 32, 33, 34, 34, 34, 34, 35, 36, 36, 43, 43, 44, 45, 46, 47, 47, 48, 48, 50, 54, 54, 59, 59, 62, 63, 64, 78, 78, 78, 80, 80, 80, 80, 84, 90, 90, 95, 105, 106, 114]}, "(ζ, ζ, 0)": {"ζ = 0": [0, 0, 0, 21, 22, 22, 24, 25, 25, 28, 28, 35, 35, 41, 42, 42, 42, 42, 43, 43, 46, 46, 46, 48, 49, 49, 57, 57, 57, 61, 61, 62, 62, 72, 73, 73, 73, 77, 77, 80, 81, 82, 82, 87, 87, 102, 103, 107], "ζ = 1/4*": [13, 14, 18, 22, 23, 23, 26, 27, 28, 30, 31, 32, 36, 37, 40, 41, 42, 42, 44, 44, 45, 45, 46, 48, 49, 50, 52, 53, 55, 59, 60, 62, 66, 69, 72, 77, 77, 79, 81, 82, 83, 83, 87, 87, 93, 102, 105, 109], "ζ = 1/2": [9, 19, 21, 22, 22, 26, 27, 27, 28, 32, 32, 34, 35, 35, 37, 38, 42, 43, 44, 46, 46, 46, 47, 48, 48, 50, 51, 52, 57, 57, 58, 60, 64, 68, 72, 73, 78, 78, 81, 82, 83, 85, 87, 93, 95, 101, 105, 116]}, "(0, 0, ζ)": {"ζ = 0": [0, 0, 0, 21, 22, 22, 24, 25, 25, 28, 28, 35, 35, 41, 42, 42, 42, 42, 43, 43, 46, 46, 46, 48, 49, 49, 57, 57, 57, 61, 61, 62, 62, 72, 73, 73, 73, 77, 77, 80, 81, 82, 82, 87, 87, 102, 103, 107], "ζ = 1/2*": [13, 13, 22, 25, 25, 25, 26, 28, 28, 28, 35, 35, 35, 35, 38, 40, 41, 41, 42, 43, 43, 46, 46, 48, 51, 52, 52, 55, 55, 56, 60, 60, 65, 66, 76, 76, 79, 79, 79, 81, 82, 88, 88, 92, 93, 94, 100, 111], "ζ = 1": [-8, 20, 20, 26, 26, 27, 28, 32, 32, 33, 34, 34, 34, 34, 35, 36, 36, 43, 43, 44, 45, 46, 47, 47, 48, 48, 50, 54, 54, 59, 59, 62, 63, 64, 78, 78, 78, 80, 80, 80, 80, 84, 90, 90, 95, 105, 106, 114]}}, "density_of_states": {"bin_width_cm-1": 10, "percent_of_modes": [0, 4, 14, 14, 20, 12, 5, 8, 11, 4, 5, 1], "percent_imaginary": "<0.1"}, "mean_frequency_cm-1": null, "zero_point_energy_meV_per_atom": null, "vibrational_entropy_J_per_K_mol_atoms": null, "isochoric_heat_capacity_J_per_K_mol_atoms": null}, "structure": {"cell": {"a": 9.011, "c": 12.923}, "sites": [["Tl", "4c", 0, 0, 0], ["Tl", "16l", 0.1474, 0.6474, 0.1542], ["Te", "8h", 0.3437, 0.8437, 0], ["Br", "4a", 0, 0, 0.25]], "relaxed_in": "r²SCAN+rVV10", "starting_structure": "a calculated one from the Materials Project"}, "ground_state": {"method": "r²SCAN+rVV10", "program": "our DFT code", "energy_above_hull_meV_per_atom": 0, "magnetic_order": "none"}, "notes_on_the_results": {"notes": ["With so small a gap the electrons are smeared by 0.15 eV, as a metal's are, which can put some of them across it.", "There are imaginary modes at 1 of the 4 wavevectors that were calculated. The lowest calculated mode is 8i cm⁻¹ at the zone-boundary point q = (0, 0, 1). It has 80% of its kinetic energy on Tl and 20% on Br. So the crystal would probably distort at 0 K, unless zero-point motion prevents it. Heat can make such a structure stable, which harmonic phonons can't show.", "The sums over the modes don't count as values, since they need every mode to be real. With every imaginary mode taken as a real one of the same size, the sums over the zone give a mean frequency of 54 cm⁻¹, a zero-point energy of 10.1 meV per atom, and at 298 K an entropy of 61.4 and a heat capacity of 24.8 J/(K·mol of atoms).", "The remaining notes are on the crystal's structure and ground state.", "In r²SCAN+rVV10, a gap as narrow as this crystal's is often half the real one, or less."]}, "run_times": {"this_property": ["Our DFT code, r²SCAN+rVV10 single point (16 atoms, 4×4×4 k-mesh): 27 s on 4 vCPUs (AMD EPYC).", "Our DFT code, r²SCAN+rVV10 single point, 49 runs: from 12 s (16 atoms, 6×6×6 k-mesh) to 2.7 min (32 atoms, 108 k-points) on 16 vCPUs, summing to 45 min.", "phonopy, phonon spectrum and thermal properties from given force constants (16 atoms): 2 s on 4 vCPUs (AMD EPYC).", "phonopy, phonon density of states from given force constants (16 atoms): 2 s on 4 vCPUs (AMD EPYC).", "phonopy, phonon dispersion from given force constants (16 atoms): 2 s on 4 vCPUs (AMD EPYC).", "Together these used 12 vCPU-hours."]}}